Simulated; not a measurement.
{"material": "amorphous SiO₂/largely crystalline HfO₂ with an oxide layer of 50% Gd and 50% La, at 10.9×10¹⁴ cations/cm²", "family": "thinner and thicker dipole layers between amorphous silica and largely crystalline hafnia", "design": {"dopant": "Gd", "codopant": "La", "share": 50, "cations": 12}, "added_cations_1e14_per_cm2": {"Gd": 5.44, "La": 5.44}, "method": "Learned potentials made this structure. NEP89 quenched the two films, and PET-MAD relaxed them, and then, with every mass set to 25 u, melted the middle of the stack at 5000 K, held it at 3200 K for 4.5 ps, cooled it to 1400 K in 9 ps and then to 100 K, and relaxed it. r²SCAN in VASP at 420 eV (PAW, Γ point, dipole correction) then relaxed it for up to 12 steps, towards 0.12 eV/Å. Atoms tagged 0 stayed where the potentials put them, and those tagged 2 moved as one body. A threshold shift is the vacuum step of a blank, which is the same stack with a layer of HfO₂, less this stack's. The learned potential is poor for open 4f shells, so it melted Y in place of Gd, and only the DFT relaxation tells the two apart. There Gd is trivalent, with its 4f electrons held in the core, so their levels are left out of the gap. Our DFT code has no PAW file of Eu, Gd or Yb with 4f in the core, so VASP calculated these cells. The undoped ones are our DFT code's. The blank's layer has as many cations as this one. What HSE06 adds to the blank is taken from a blank with eight. No cell was tested for whether bonds still join the silica to the hafnia.", "check_against_measurements": "At this dose the method failed its check. With La, Al and Y, mean shifts from the blank were 0.37 V off, where predicting no shift gives 0.29, though the three came out in the measured order. From the stack with no layer, which wasn't the check's zero, they were 0.20 V off. The measured values were interpolated or scaled from other doses, and the other elements and quantities are unchecked at this one. Measured with Gd alone, in other stacks: about −0.35 V from a cap of unknown dose, though +0.11 V without the gate's silicon overlayer (Caraveo-Frescas et al., Applied Physics Letters, 2012). Measured with La alone, in other stacks: −55 mV for each 10¹⁴/cm² (Suarez-Segovia et al., IEEE Electron Device Letters), and −0.35 V from a cap of unknown dose (Sato et al., VLSI Symposium 2008).", "limits": "There is no silicon channel, gate metal or fixed charge, and the layer was put at the interface by hand. The potentials have no explicit long-range electrostatics. PET-MAD's energies favour large dipoles more than r²SCAN's do, so it probably exaggerates differences between layers. The slab's free faces can set its gap. The melt's height is fixed by an assumed volume for each oxide, which the added thickness mostly repeats.", "note": "This is one small glass. Its step scatters from glass to glass by 0.6 to 1.2 V, depending on the layer, so only the mean of many is a prediction. A state's shares are of its weight inside VASP's PAW spheres, and another division would give other shares.", "zero_of_the_shifts": "The blank only adds HfO₂ to HfO₂, which should shift nothing, yet its vacuum step lies 0.41 ± 0.05 V from that of the stack with no layer, for an unknown cause. So the zero of these shifts is unsure by about that much, and those from the blank were mostly more negative than the measured ones.", "threshold_shift_of_all_cells_V": {"mean": -0.717, "standard_error": 0.077, "cells": 127, "mean_from_the_stack_with_no_layer": -0.307}, "r2SCAN": {"vacuum_step_hafnia_less_silica_eV": 1.125, "slab_gap_eV": 2.597, "highest_filled_state_shares": {"O": 0.94, "Si": 0.0, "Hf": 0.06, "Gd": 0.0, "La": 0.0}, "lowest_empty_state_shares": {"O": 0.21, "Si": 0.14, "Hf": 0.0, "Gd": 0.18, "La": 0.47}, "threshold_shift_V": -2.471, "largest_force_left_eV_per_angstrom": 0.24, "dopants": {"Gd": {"effective_coordination_number": 5.4, "oxygen_bond_angstrom": 2.306, "share_of_its_oxygens_on_Si": 0.55, "share_of_its_oxygens_on_Hf": 0.69}, "La": {"effective_coordination_number": 5.28, "oxygen_bond_angstrom": 2.43, "share_of_its_oxygens_on_Si": 0.29, "share_of_its_oxygens_on_Hf": 0.79}}, "Si_O_Si_bridges": 38, "oxygens_on_one_Si": 20, "O_O_bonds": 0}, "HSE06_on_that_structure": {"slab_gap_eV": 3.592}, "structure_from_the_learned_potentials": {"cell_angstrom": [10.5, 10.5, 31.0], "elements": "O Si Si Si O O O Si O O O O O O O Si O O Si Si O O Si O O Si O O Si O Si O Si O Si O O O Si O O O O O Si Si O O O Si O O O O Si O O Si O O O O O Si O Si O Si Si Si O O O O Hf O O O Hf Hf O Hf O Hf Hf O O Hf O O O O Hf O O O O Hf Hf O O O Hf O O Hf O O O O Hf O Hf Hf O O Hf Hf Hf O O O O O O O O O Hf O O Hf Hf Hf Hf O O O O Hf O O O O O Gd O O O O O Gd O O La La O O La O O Gd La O Gd O O La O O O Gd La Gd", "tags": "000101011001010100111011011100010111100000010000100101010111101011000101121212111112222212121112122222221121222112121211212212111121221211222111111111111111111111111111111111", "positions_angstrom": [[7.743, 0.365, 5.62], [9.655, 6.299, 8.239], [7.18, 1.645, 6.495], [8.074, 7.042, 10.838], [1.966, 5.513, 5.822], [2.564, 3.934, 9.724], [10.245, 7.582, 7.454], [2.688, 9.366, 10.352], [2.168, 0.366, 10.874], [6.762, 8.245, 5.426], [7.498, 1.3, 8.073], [10.169, 10.229, 10.244], [8.402, 5.485, 7.588], [3.564, 8.998, 20.661], [0.429, 5.288, 8.16], [8.84, 9.94, 11.121], [3.124, 0.401, 6.846], [3.268, 7.054, 7.584], [1.172, 7.904, 12.743], [5.688, 2.668, 13.221], [6.604, 6.523, 14.575], [9.973, 4.476, 5.869], [5.265, 7.187, 13.899], [8.267, 9.384, 14.734], [5.882, 6.712, 7.413], [9.795, 2.856, 17.993], [6.705, 7.606, 10.134], [0.106, 2.324, 10.698], [1.796, 0.036, 7.716], [5.55, 1.588, 6.296], [4.544, 6.226, 8.171], [1.921, 8.336, 11.343], [3.195, 3.532, 8.263], [9.245, 6.596, 9.76], [3.692, 4.635, 14.54], [2.06, 4.425, 14.504], [9.23, 3.368, 12.63], [1.057, 1.199, 8.611], [6.973, 10.341, 8.622], [4.412, 6.795, 5.286], [4.245, 4.676, 7.789], [9.366, 8.758, 5.434], [4.045, 2.17, 8.372], [6.246, 2.58, 11.721], [7.913, 9.271, 6.015], [8.308, 4.665, 6.191], [7.144, 5.593, 5.387], [2.264, 9.379, 8.762], [1.289, 0.849, 14.706], [2.872, 6.86, 6.007], [5.365, 10.351, 8.264], [4.498, 6.447, 9.77], [7.734, 9.245, 7.663], [4.276, 8.97, 10.542], [6.051, 6.814, 5.801], [5.425, 1.216, 13.904], [7.751, 3.126, 6.165], [8.6, 3.179, 14.09], [8.626, 8.419, 11.554], [10.461, 8.933, 13.178], [0.671, 6.4, 12.47], [1.903, 3.441, 7.251], [8.801, 1.688, 14.751], [0.908, 4.65, 6.728], [4.371, 3.63, 13.428], [5.165, 7.581, 10.719], [0.64, 10.018, 6.745], [0.274, 8.526, 6.254], [4.538, 0.976, 7.414], [0.772, 0.96, 10.179], [1.712, 7.989, 5.616], [7.532, 10.392, 10.155], [1.296, 7.703, 22.12], [2.179, 5.877, 23.893], [1.679, 9.364, 21.174], [10.152, 2.382, 23.686], [8.815, 5.033, 20.561], [2.18, 9.378, 23.895], [4.756, 2.465, 17.733], [7.56, 6.07, 21.787], [8.697, 8.686, 18.182], [6.866, 8.021, 18.109], [4.88, 1.381, 19.391], [3.645, 9.376, 25.293], [6.31, 0.633, 24.191], [7.425, 2.384, 23.894], [4.897, 5.882, 23.709], [6.31, 7.631, 24.191], [6.738, 4.078, 22.121], [4.94, 0.63, 25.666], [7.319, 6.13, 17.548], [7.756, 4.133, 25.71], [7.572, 9.356, 21.421], [5.526, 4.309, 18.24], [8.739, 7.662, 21.515], [7.422, 9.383, 23.896], [0.139, 9.601, 16.3], [3.645, 2.376, 25.293], [8.902, 2.382, 25.274], [10.194, 7.632, 25.64], [7.754, 0.634, 25.709], [10.15, 5.881, 23.686], [3.644, 5.876, 25.291], [4.897, 9.382, 23.71], [6.195, 7.647, 22.11], [1.323, 8.025, 15.974], [2.497, 7.626, 25.709], [1.63, 0.365, 18.901], [2.497, 4.127, 25.709], [4.94, 7.628, 25.666], [1.065, 0.627, 24.174], [6.578, 0.626, 22.017], [9.951, 10.473, 14.452], [1.065, 4.126, 24.171], [10.416, 3.029, 19.474], [2.497, 0.626, 25.714], [5.745, 2.384, 21.244], [8.902, 5.88, 25.273], [0.524, 4.959, 15.644], [2.886, 9.064, 16.487], [10.196, 4.128, 25.642], [0.655, 8.539, 19.678], [10.193, 0.631, 25.642], [4.94, 4.13, 25.667], [7.26, 2.779, 19.963], [4.898, 2.383, 23.71], [3.752, 1.09, 16.573], [1.675, 6.161, 16.884], [10.013, 9.972, 18.796], [6.355, 6.077, 20.17], [2.18, 2.375, 23.895], [4.65, 7.269, 20.563], [1.064, 7.628, 24.171], [8.901, 9.381, 25.274], [7.345, 4.617, 19.118], [7.424, 5.882, 23.894], [9.012, 10.486, 20.473], [3.102, 6.06, 20.18], [7.755, 7.631, 25.708], [6.31, 4.132, 24.192], [10.15, 9.381, 23.686], [1.22, 0.659, 21.913], [6.369, 8.906, 19.894], [4.722, 7.393, 18.526], [4.091, 3.318, 21.135], [1.576, 1.366, 16.901], [8.799, 0.509, 12.311], [8.533, 3.805, 17.682], [9.071, 4.415, 15.028], [10.277, 6.783, 15.211], [8.054, 6.042, 12.044], [3.509, 5.417, 18.09], [9.715, 1.26, 17.694], [4.372, 4.376, 15.99], [9.227, 2.601, 21.49], [0.528, 6.064, 20.881], [6.943, 3.418, 14.057], [0.796, 3.998, 21.919], [3.463, 10.309, 14.436], [6.381, 2.291, 16.554], [2.111, 8.16, 14.073], [6.73, 4.567, 16.084], [0.955, 4.548, 11.065], [2.895, 3.254, 18.221], [8.24, 2.276, 11.118], [5.275, 7.153, 12.247], [0.432, 3.355, 16.879], [4.03, 9.782, 18.386], [6.074, 9.479, 17.038], [4.004, 6.195, 14.225], [5.095, 8.728, 14.309], [8.614, 7.314, 13.863], [2.186, 2.49, 20.555], [6.791, 0.382, 15.519]]}, "structure_after_r2SCAN": {"cell_angstrom": [10.5, 10.5, 31.0], "elements": "O Si Si Si O O O Si O O O O O O O Si O O Si Si O O Si O O Si O O Si O Si O Si O Si O O O Si O O O O O Si Si O O O Si O O O O Si O O Si O O O O O Si O Si O Si Si Si O O O O Hf O O O Hf Hf O Hf O Hf Hf O O Hf O O O O Hf O O O O Hf Hf O O O Hf O O Hf O O O O Hf O Hf Hf O O Hf Hf Hf O O O O O O O O O Hf O O Hf Hf Hf Hf O O O O Hf O O O O O Gd O O O O O Gd O O La La O O La O O Gd La O Gd O O La O O O Gd La Gd", "tags": "000101011001010100111011011100010111100000010000100101010111101011000101121212111112222212121112122222221121222112121211212212111121221211222111111111111111111111111111111111", "positions_angstrom": [[7.743, 0.365, 5.62], [9.655, 6.299, 8.239], [7.18, 1.645, 6.495], [8.019, 7.091, 10.774], [1.966, 5.513, 5.822], [2.608, 3.915, 9.738], [10.245, 7.582, 7.454], [2.689, 9.362, 10.349], [2.194, 0.364, 10.862], [6.762, 8.245, 5.426], [7.498, 1.3, 8.073], [10.165, 10.262, 10.248], [8.402, 5.485, 7.588], [3.312, 9.076, 20.562], [0.429, 5.288, 8.16], [8.837, 9.971, 11.136], [3.124, 0.401, 6.846], [3.268, 7.054, 7.584], [1.102, 7.925, 12.69], [5.614, 2.642, 13.096], [6.446, 6.511, 14.513], [9.973, 4.476, 5.869], [5.129, 7.169, 13.807], [8.188, 9.442, 14.58], [5.882, 6.712, 7.413], [9.59, 2.979, 17.851], [6.674, 7.693, 10.042], [0.215, 2.331, 10.774], [1.796, 0.036, 7.716], [5.55, 1.588, 6.296], [4.544, 6.226, 8.171], [1.947, 8.324, 11.331], [3.195, 3.532, 8.263], [9.178, 6.699, 9.697], [3.582, 4.587, 14.377], [1.931, 4.397, 14.249], [9.184, 3.397, 12.571], [1.057, 1.199, 8.611], [6.973, 10.341, 8.622], [4.412, 6.795, 5.286], [4.245, 4.676, 7.789], [9.366, 8.758, 5.434], [4.045, 2.17, 8.372], [6.224, 2.572, 11.612], [7.913, 9.271, 6.015], [8.308, 4.665, 6.191], [7.144, 5.593, 5.387], [2.264, 9.379, 8.762], [1.194, 0.919, 14.6], [2.872, 6.86, 6.007], [5.365, 10.351, 8.264], [4.498, 6.453, 9.758], [7.734, 9.245, 7.663], [4.277, 8.998, 10.49], [6.051, 6.814, 5.801], [5.342, 1.203, 13.786], [7.751, 3.126, 6.165], [8.501, 3.226, 14.013], [8.551, 8.452, 11.532], [10.436, 9.035, 13.011], [0.619, 6.408, 12.417], [1.903, 3.441, 7.251], [8.745, 1.757, 14.69], [0.908, 4.65, 6.728], [4.248, 3.581, 13.243], [5.16, 7.623, 10.667], [0.64, 10.018, 6.745], [0.274, 8.526, 6.254], [4.538, 0.976, 7.414], [0.799, 0.966, 10.192], [1.712, 7.989, 5.616], [7.538, 10.403, 10.136], [1.021, 7.899, 21.98], [1.908, 6.058, 23.742], [1.43, 9.532, 21.017], [9.882, 2.563, 23.535], [8.592, 5.18, 20.457], [1.909, 9.558, 23.745], [4.616, 2.546, 17.615], [7.354, 6.246, 21.671], [8.448, 8.847, 18.033], [6.651, 8.086, 18.074], [4.712, 1.499, 19.282], [3.375, 9.557, 25.142], [6.039, 0.814, 24.04], [7.154, 2.565, 23.743], [4.627, 6.063, 23.558], [6.039, 7.812, 24.041], [6.453, 4.287, 21.972], [4.67, 0.811, 25.515], [7.145, 6.236, 17.481], [7.485, 4.314, 25.559], [7.311, 9.522, 21.326], [5.355, 4.398, 18.107], [8.476, 7.847, 21.372], [7.152, 9.564, 23.745], [-0.026, 9.674, 16.141], [3.375, 2.557, 25.142], [8.632, 2.562, 25.123], [9.924, 7.812, 25.49], [7.484, 0.815, 25.558], [9.88, 6.061, 23.535], [3.374, 6.057, 25.14], [4.626, 9.563, 23.559], [5.956, 7.795, 21.976], [1.165, 8.096, 15.926], [2.227, 7.807, 25.558], [1.439, 0.459, 18.874], [2.227, 4.307, 25.558], [4.67, 7.809, 25.515], [0.795, 0.807, 24.023], [6.341, 0.794, 21.884], [9.872, 10.546, 14.312], [0.795, 4.307, 24.02], [10.238, 3.176, 19.32], [2.226, 0.807, 25.563], [5.535, 2.575, 21.153], [8.632, 6.061, 25.123], [0.421, 5.033, 15.478], [2.696, 9.138, 16.467], [9.925, 4.309, 25.491], [0.402, 8.656, 19.536], [9.922, 0.812, 25.491], [4.67, 4.311, 25.516], [7.052, 2.919, 19.873], [4.628, 2.564, 23.559], [3.635, 1.14, 16.491], [1.561, 6.18, 16.705], [9.76, 10.086, 18.696], [6.176, 6.263, 20.025], [1.91, 2.556, 23.744], [4.421, 7.386, 20.491], [0.794, 7.808, 24.02], [8.631, 9.562, 25.123], [7.149, 4.752, 19.043], [7.154, 6.063, 23.743], [8.762, 10.619, 20.351], [2.873, 6.17, 20.083], [7.485, 7.812, 25.557], [6.039, 4.313, 24.041], [9.88, 9.562, 23.535], [0.955, 0.822, 21.773], [6.123, 9.068, 19.791], [4.513, 7.493, 18.462], [3.9, 3.505, 20.891], [1.444, 1.502, 16.866], [8.771, 0.591, 12.275], [8.31, 3.914, 17.589], [8.941, 4.511, 14.911], [10.158, 6.85, 15.119], [7.914, 6.058, 11.944], [3.342, 5.496, 18.027], [9.534, 1.37, 17.588], [4.222, 4.33, 15.824], [9.03, 2.68, 21.348], [0.326, 6.196, 20.795], [6.84, 3.411, 13.952], [0.577, 4.133, 21.791], [3.358, 10.34, 14.461], [6.255, 2.339, 16.475], [1.981, 8.166, 14.063], [6.623, 4.62, 16.004], [1.337, 4.31, 11.545], [2.707, 3.271, 18.033], [8.236, 2.354, 10.977], [5.284, 7.173, 12.173], [0.216, 3.488, 16.72], [3.894, 9.897, 18.362], [5.868, 9.489, 16.935], [3.868, 6.134, 13.989], [4.908, 8.691, 14.226], [8.454, 7.336, 13.809], [1.973, 2.628, 20.456], [6.694, 0.401, 15.482]]}, "run_times": ["melt and quench of 2 cells with the learned potential PET-MAD, 64 runs (174 atoms): 2,532 to 4,941 s each on 4 vCPUs (AMD EPYC, Intel Xeon).", "r²SCAN relaxation in VASP, 127 runs (174 atoms): 2,236 to 8,205 s each on 16 vCPUs (AMD EPYC, Intel Xeon).", "HSE06 single point in VASP, 4 runs (174 atoms): 1,864 to 2,504 s each on 16 vCPUs (AMD EPYC, Intel Xeon)."]}